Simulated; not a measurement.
{"formula": "ErFeO3", "space_group": "Pnma", "property": "the electronic and static permittivities, Born charges and optical vibrations at Γ", "method": {"name": "the dielectric response, starting from the crystal as relaxed in PBE0", "program": "our DFT code", "run_in": "PBE0", "as_run": ["Our DFT code calculated the response to a field and the vibrations at Γ by perturbation theory in PBE0, for the relaxed crystal, in its magnetic order. The force constants come from a coarser k-mesh than usual, on which soft polar vibrations come out too soft."], "by_quantity": ["birefringence: PBE0, of the electrons alone, at long wavelengths; in size", "refractive index: PBE0, of the electrons alone, at long wavelengths"], "in_general": "Perturbation theory gives the electronic permittivity and, except in most magnets, the Born charges. Where it can't take the ground state's functional, another stands in. Harmonic vibrations give the ions' part. Against measurements, r²SCAN's electronic permittivity was typically 5% off (HSE06's 2%), at worst 31% high or 66% low, and the top frequency 3%. Across 120 crystals, r²SCAN's static permittivity was typically 4% off below 20, and 21% above. Our DFT code gives the electrons' response and force constants. A repeat uses VASP. Our own scripts take slopes where runs give only forces or Berry phases, impose symmetry and sum rules, find the modes, and apply Gonze and Lee's formulas.", "caveats": ["Our PAW files hold the 4f electrons of Er in the core, as those of a trivalent ion, so its 4f moments and levels are left out unless a method treats that shell by name."]}, "notes": ["Our DFT code calculated the response to a field and the vibrations at Γ by perturbation theory in PBE0, for the relaxed crystal, in its magnetic order. The force constants come from a coarser k-mesh than usual, on which soft polar vibrations come out too soft."], "values": {"electronic_permittivity": 4.91, "static_permittivity": 25.7, "refractive_index": 2.216, "birefringence": 0.054, "lowest_optical_vibration_at_Γ_in_cm⁻¹": 75, "highest_vibration_at_Γ_without_the_longitudinal_shift_in_cm⁻¹": 672, "highest_vibration_at_Γ_with_the_longitudinal_shift_in_cm⁻¹": 672}, "structure": {"cell": {"a": 5.559, "b": 7.576, "c": 5.228}, "sites": [["Er", "4c", 0.0707, 0.25, 0.4794], ["Fe", "4a", 0, 0, 0], ["O", "4c", 0.4561, 0.25, 0.6179], ["O", "8d", 0.1944, 0.5604, 0.6918]], "relaxed_in": "PBE0", "starting_structure": "a measured one from the Crystallography Open Database"}, "notes_on_the_results": {"notes": ["Electronic permittivity ε∞, with the ions held: 5.03 along a, 4.79 along b and 4.92 along c, with a mean of 4.91. Well below the gap and above the vibrations, the mean gives a refractive index of 2.216, and the birefringence is 0.054.", "Born charges in e, as means over directions: Er +3.79, Fe +3.99, O1 −2.60 (principal values −3.17, −2.73 and −1.90), O2 −2.59 (principal values −3.33, −2.33 and −2.11).", "Static permittivity, with the ions free and the cell held: 23.0 along a, 28.7 along b and 25.3 along c, with a mean of 25.7. Of the 20.8 that the ions add to the mean, 4.10 comes from the vibration at 144 cm⁻¹ (kinetic energy 58% O, 26% Er and 16% Fe), 2.91 from that at 316 cm⁻¹ (52% Fe and 46% O) and 2.69 from that at 250 cm⁻¹ (70% Fe and 27% O). The lowest vibration that adds 0.1 or more is at 113 cm⁻¹ (80% Er and 17% Fe), and adds 0.16. The polar vibrations' mean frequency, weighted by what each adds and taken over inverse squares, is 213 cm⁻¹.", "Optical vibrations at Γ, without the longitudinal shift, run from 75 to 672 cm⁻¹, and number 57. The lowest one's kinetic energy is 79% Er and 13% O, and the highest one's 100% O. With the field that a long polar wave brings, the polar vibrations reach 669 cm⁻¹ at most, so the highest frequency is still the 672 of one that isn't polar."]}, "run_times": {"this_calculation": ["Our DFT code, PBE0 DFPT Γ-point phonons with their ground state (20 atoms, 24 k-points, spin-polarised): 27 min on 32 vCPUs (AMD EPYC).", "Our DFT code, PBE0 single point (20 atoms, 24 k-points, spin-polarised): 91 s on 16 vCPUs (AMD EPYC).", "Our DFT code, PBE0 DFPT permittivity and Born charges with their ground state (20 atoms, 24 k-points, spin-polarised): 8.7 min on 32 vCPUs (Intel Xeon).", "Together these used 20 vCPU-hours."]}}